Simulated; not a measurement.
{"formula": "InSbSe", "space_group": "Cm", "property": "phonon spectrum", "method": {"name": "harmonic phonons by finite displacements in r²SCAN+rVV10", "program": "The DFT code for the forces and phonopy 4.13 for the dynamical matrices, with our own scripts for the force constants, their interpolation and the sums", "known_error": "In our tests of r²SCAN on insulators without moments, the highest optical frequency at Γ, without any longitudinal shift, was typically 1.3% from the measured one (91 crystals) and the entropy at 298 K 1.2% (62), with nine in ten within about 6 and 4%, but one soft polar mode was 30% too low. Those tests had phonopy's usual interpolation, and not this one, which hasn't been tested against measurement. It's least sure for the softest sound waves, which it can make too stiff or too soft, and so for the displacements, above all in layers, chains or molecules."}, "notes": ["The force constants are from frozen waves at 6 distinct wavevectors, on a superlattice that is at least 8 Å across.", "The LO–TO splitting is from Born charges and ε∞ found by perturbation theory with r²SCAN.", "The optical frequencies at Γ are without the shift of the longitudinal modes.", "The sums over the modes are given whether or not the crystal survives to each temperature, and leave out anharmonicity and thermal expansion.", "An instability between the calculated wavevectors could be missed, as could a weak one to a uniform strain.", "The Debye temperature is that of a Debye spectrum with the same mean frequency, and can lie far from the usual one, which rests on the sound waves.", "Wavevectors q are in the reciprocal axes of the conventional cell.", "The values leave out spin–orbit coupling.", "The remaining notes are on the crystal's structure and ground state.", "Without spin–orbit coupling, a narrow gap in r²SCAN+rVV10 of a compound of Sb, Te, Hg or Tl can be too wide as well as too narrow."], "caution": "Some of these results are doubtful; see the notes after them.", "structure": {"cell": {"a": 12.872, "b": 4.129, "c": 7.381, "beta": 115.65}, "sites": [["In", "2a", 0, 0, 0], ["In", "2a", 0.2273, 0, 0.6477], ["Sb", "2a", 0.2315, 0, 0.0343], ["Sb", "2a", 0.8854, 0, 0.2563], ["Se", "2a", 0.4497, 0, 0.7414], ["Se", "2a", 0.6363, 0, 0.4209]], "relaxed_in": "r²SCAN+rVV10", "starting_structure": "a calculated one from the Alexandria database"}, "values": {"has_imaginary_modes": false, "highest_frequency_cm-1": 217, "optical_frequencies_at_gamma_cm-1": [46, 50, 55, 63, 78, 111, 140, 154, 157, 168, 175, 186, 198, 200, 202], "highest_longitudinal_frequency_at_gamma_cm-1": 215, "frequencies_at_zone_boundary_cm-1": {"q = (1, 0, 0)": [24, 35, 37, 45, 52, 65, 67, 76, 103, 133, 157, 163, 168, 183, 184, 198, 204, 207], "q = (0, 0, 1/2)": [30, 36, 44, 47, 48, 53, 65, 71, 104, 140, 158, 158, 168, 179, 190, 198, 200, 214], "q = (1, 0, 1/2)": [34, 36, 43, 44, 53, 57, 67, 74, 108, 130, 156, 163, 168, 183, 186, 196, 198, 211], "q = (1/2, 1/2, 0)": [40, 49, 55, 61, 66, 71, 81, 93, 114, 140, 162, 163, 167, 174, 185, 190, 195, 215], "q = (1/2, 1/2, 1/2)": [43, 45, 48, 57, 64, 71, 82, 95, 116, 143, 161, 162, 168, 174, 184, 189, 197, 211]}, "dispersion_cm-1": {"(ζ, 0, 0)": {"ζ = 0": [0, 0, 0, 46, 50, 55, 71, 81, 111, 141, 157, 157, 168, 181, 187, 198, 201, 210], "ζ = 1/4*": [12, 13, 24, 44, 49, 55, 70, 80, 110, 139, 157, 158, 168, 181, 188, 198, 200, 210], "ζ = 1/2*": [22, 24, 39, 46, 48, 54, 70, 76, 107, 137, 157, 161, 168, 181, 190, 198, 198, 210], "ζ = 3/4*": [26, 32, 36, 46, 53, 60, 69, 74, 104, 134, 157, 163, 168, 181, 188, 198, 200, 208], "ζ = 1": [24, 35, 37, 45, 52, 65, 67, 76, 103, 133, 157, 163, 168, 183, 184, 198, 204, 207]}, "(0, ζ, 0)": {"ζ = 0": [0, 0, 0, 46, 50, 56, 63, 78, 111, 140, 154, 167, 169, 175, 186, 200, 202, 215], "ζ = 1/4*": [31, 38, 42, 56, 60, 74, 75, 83, 109, 138, 157, 169, 170, 172, 185, 193, 195, 217], "ζ = 1/2*": [45, 48, 53, 60, 63, 74, 81, 95, 113, 141, 162, 164, 167, 173, 185, 190, 194, 215], "ζ = 3/4*": [32, 44, 55, 60, 64, 70, 75, 83, 105, 134, 158, 164, 170, 177, 183, 195, 197, 210], "ζ = 1": [24, 35, 37, 45, 52, 65, 67, 76, 103, 133, 157, 163, 168, 183, 184, 198, 204, 207]}, "(0, 0, ζ)": {"ζ = 0": [0, 0, 0, 46, 50, 55, 63, 79, 111, 141, 157, 158, 168, 177, 191, 198, 200, 213], "ζ = 1/8*": [11, 12, 16, 46, 50, 55, 63, 78, 111, 140, 157, 158, 168, 177, 191, 198, 200, 213], "ζ = 1/4*": [21, 23, 31, 45, 49, 54, 64, 76, 109, 140, 158, 158, 168, 178, 190, 198, 200, 214], "ζ = 3/8*": [28, 32, 42, 45, 48, 53, 65, 73, 106, 140, 158, 158, 168, 178, 190, 198, 200, 214], "ζ = 1/2": [30, 36, 44, 47, 48, 53, 65, 71, 104, 140, 158, 158, 168, 179, 190, 198, 200, 214]}}, "density_of_states": {"bin_width_cm-1": 20, "percent_of_modes": [0, 7, 17, 15, 5, 6, 4, 6, 17, 15, 7]}, "mean_frequency_cm-1": 120, "mean_frequency_by_element_cm-1": {"In": 114, "Sb": 119, "Se": 128}, "debye_temperature_of_the_mean_frequency_K": 231, "widest_gap_cm-1": 13, "branch_groups": [{"branches": 8, "range_cm-1": [0, 96], "kinetic_energy_percent": {"In": 39, "Se": 31, "Sb": 30}}, {"branches": 1, "range_cm-1": [103, 117], "kinetic_energy_percent": {"Sb": 51, "In": 34, "Se": 15}}, {"branches": 1, "range_cm-1": [130, 143], "kinetic_energy_percent": {"Sb": 43, "Se": 39, "In": 18}}, {"branches": 8, "range_cm-1": [154, 217], "kinetic_energy_percent": {"Se": 37, "Sb": 34, "In": 29}}], "zero_point_energy_meV_per_atom": 22.4, "vibrational_free_energy_meV_per_atom": {"50 K": 21, "100 K": 14, "200 K": -14, "298 K": -53, "600 K": -218, "1000 K": -496}, "vibrational_entropy_J_per_K_mol_atoms": {"50 K": 8.1, "100 K": 18.8, "200 K": 33.6, "298 K": 43.1, "600 K": 60.2, "1000 K": 72.9}, "isochoric_heat_capacity_J_per_K_mol_atoms": {"50 K": 11.6, "100 K": 19.0, "200 K": 23.1, "298 K": 24.1, "600 K": 24.7, "1000 K": 24.9}, "isochoric_specific_heat_at_298_K_J_per_g_K": 0.229, "mean_on_site_force_constant_N_per_m": {"In": 115, "Sb": 125, "Se": 93}, "rms_displacement_along_one_axis_at_298_K_Å": {"In": 0.125, "Sb": 0.116, "Se": 0.126}, "rms_displacement_along_one_axis_at_0_K_Å": {"In": 0.044, "Sb": 0.041, "Se": 0.048}, "rms_displacement_by_axis_at_298_K_Å": {"In": {"a": 0.125, "b": 0.114, "c": 0.136}, "Sb": {"a": 0.119, "b": 0.111, "c": 0.119}, "Se": {"a": 0.143, "b": 0.108, "c": 0.131}}}, "ground_state": {"method": "r²SCAN+rVV10", "program": "dft", "energy_above_hull_meV_per_atom": 31, "magnetic_order": "none"}, "notes_on_the_results": {"notes": ["For the interpolation, each force constant, apart from the dipoles' part, which is summed by Ewald's method, is shared among its pair's periodic images, with weights that fall as the seventh power of their distance, and the shares are then adjusted to meet Born and Huang's conditions of rotational invariance and zero stress. That leaves the modes at the superlattice's own wavevectors as they were calculated.", "The zone's boundary is listed only where a wave doubles the cell. The softest mode there has 41% of its kinetic energy on In, 32% on Se and 27% on Sb.", "The displacements are rough, since they rest on long waves that slide layers, chains or molecules past one another.", "The dispersion's lines are in the reciprocal axes of the conventional cell, and run from Γ up to the wave that doubles the primitive cell. A point with * is interpolated, which is least sure for the lowest branches, and can make a real mode imaginary, or an imaginary one real. At ζ = 0 the longitudinal modes have their shift for that direction. On a superlattice under 10 Å across, a low mode with * can be off by half or more, as one was in our test of HfVGe."]}, "run_times": {"this_property": ["r²SCAN+rVV10 single point, 25 runs (6 atoms, 192 k-points): 20 to 36 s each on 4 vCPUs (AMD EPYC), summing to 12 min.", "r²SCAN+rVV10 single point, 72 runs (12 atoms, 96 k-points): 10 to 22 s each on 16 vCPUs (AMD EPYC), summing to 19 min.", "r²SCAN DFPT permittivity and Born charges with their ground state (6 atoms, 144 k-points, 864-point k-mesh for the density and further k-points of its own for the field's response): 79 s on 16 vCPUs (AMD EPYC).", "phonopy, phonon spectrum and thermal properties from given force constants (6 atoms): 3 s on 4 vCPUs (AMD EPYC).", "phonopy, phonon spectrum and thermal properties from given force constants (6 atoms): 11 s on 1 vCPU (Intel Xeon).", "phonopy, phonon density of states from given force constants (6 atoms): 5 s on 1 vCPU (Intel Xeon).", "phonopy, phonon dispersion from given force constants (6 atoms): 1 s on 1 vCPU (Intel Xeon).", "Together these used 6.1 vCPU-hours."]}}